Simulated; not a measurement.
{"formula": "Sr2CaPd4In3", "space_group": "P-4m2", "property": "plasma frequency and Fermi velocity", "method": {"name": "r²SCAN", "program": "The DFT code and BoltzTraP2 26.3.1", "known_error": "In our tests on 28 metals, its plasma frequencies missed the measured ones by 13% in the median and were mostly too high, most of all in the magnets Fe and FeSn, at 1.7 and 2.6 times the measured."}, "notes": ["BoltzTraP2 interpolated the bands from 228 irreducible k-points. The sums over the Fermi surface are at 300 K, without spin–orbit coupling. The plasma frequency is Drude's, unscreened. All electrons are taken to have one mean free path λ, which isn't calculated. Correlations that make electrons heavier are left out."], "structure": {"cell": {"a": 4.695, "c": 11.1}, "sites": [["Sr", "2g", 0, 0.5, 0.2754], ["Ca", "1a", 0, 0, 0], ["Pd", "1c", 0.5, 0.5, 0.5], ["Pd", "1d", 0, 0, 0.5], ["Pd", "2g", 0, 0.5, 0.8569], ["In", "1b", 0.5, 0.5, 0], ["In", "2g", 0, 0.5, 0.6165]], "relaxed_in": "r²SCAN", "starting_structure": "a calculated one from the Alexandria database"}, "values": {"plasma_frequency_eV": 4.13, "rms_fermi_velocity_1e5_m_per_s": 5.33, "resistivity_times_mean_free_path_1e-16_ohm_m2": 16.1, "lowest_plasma_frequency_eV": 3.86, "highest_plasma_frequency_eV": 4.27, "resistivity_times_mean_free_path_along_best_axis_1e-16_ohm_m2": 14.8, "resistivity_times_mean_free_path_along_worst_axis_1e-16_ohm_m2": 19.4}, "ground_state": {"method": "r²SCAN", "program": "dft", "energy_above_hull_meV_per_atom": 55, "magnetic_order": "none"}, "notes_on_the_results": {"notes": ["The plasma frequency is 4.27 eV in the ab plane and 3.86 along c, with a root mean square of 4.13. On their own k-mesh, these sums have 0.56 states per eV and atom at the Fermi level.", "The resistivity times λ is 14.8 × 10⁻¹⁶ Ω m² in the ab plane and 19.4 along c, with a harmonic mean of 16.1."]}, "run_times": {"this_property": ["r²SCAN single point with band energies (10 atoms, 196 k-points, bands at 40 k-points): 29 s on 4 vCPUs (AMD EPYC).", "r²SCAN single point with band energies, 4 runs (10 atoms, 196 k-points): from 16 s (bands at 92 k-points) to 58 s (bands at 320 k-points) on 16 vCPUs (AMD EPYC), summing to 2.2 min.", "BoltzTraP2, band interpolation and Boltzmann transport, 3 runs (10 atoms, 9 bands): from 5 s (40 irreducible k-points) to 6 s (228 irreducible k-points) on 4 vCPUs (AMD EPYC), summing to 16 s.", "Together these used 38 vCPU-minutes."]}}